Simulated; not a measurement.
{"formula": "Ag3MnBr2Cl6", "space_group": "P-1", "property": "magnetic ground state among collinear orders", "method": {"name": "r²SCAN+U+rVV10 (U = 1.7 eV on Mn)", "program": "dft", "known_error": "On oxides and halides with a U in our tests, it told rightly whether a magnet has a net moment or is an antiferromagnet in 158 of 184, missed measured ordered moments by 0.3 μB on average, and gave an order to 10 of 11 that really have none. Its competing phases and elements may have used any of our builds. Put on one zero, their energies agreed within 0.13 meV per atom in nine of ten, but about one magnetic run in fifty ended in another state."}, "notes": ["The moments are spins alone, and a site's is that within a sphere whose radius is about 0.4 of its atom's shortest bond.", "A label such as Ag2 counts that element's sites, in the structure's order.", "The polarisation is averaged over about 0.1 eV.", "Moments that are too large can reverse the polarisation's sign, as they do in iron."], "caution": "Some of these results are doubtful; see the notes after them.", "values": {"magnetic_order": "ferromagnetic", "kind_of_order_is_decided_in_this_method": false, "net_moment_μB_per_formula_unit": 3.58, "magnetisation_T": 0.15, "site_moments_μB": {"Ag2": -0.17, "Mn": 3.8, "Br": -0.07, "Cl3": -0.04, "Cl1": -0.09, "Cl2": 0.03}, "spin_polarisation_at_fermi_level_percent": 21, "list_of_orders_from_another_structure_or_filling": [{"order": "spins opposed in none of the Mn–Mn pairs at 5.77 Å and all at 7.52 Å", "energy_meV_per_magnetic_atom": -8.3}, {"order": "parallel spins", "energy_meV_per_magnetic_atom": 0}, {"order": "spins opposed in all of the Mn–Mn pairs at 5.77 Å and none at 7.52 Å", "energy_meV_per_magnetic_atom": 14.6}, {"order": "spins opposed in all of the Mn–Mn pairs at 5.77 Å and all at 7.52 Å", "energy_meV_per_magnetic_atom": 16.3}]}, "structure": {"cell": {"a": 5.781, "b": 7.463, "c": 7.519, "alpha": 61.15, "beta": 88.18, "gamma": 88.11}, "sites": [["Ag", "1a", 0, 0, 0], ["Ag", "1b", 0, 0, 0.5], ["Ag", "1e", 0.5, 0.5, 0], ["Mn", "1g", 0, 0.5, 0.5], ["Br", "2i", 0.2852, 0.1508, 0.1837], ["Cl", "2i", 0.2232, 0.6641, 0.6287], ["Cl", "2i", 0.2407, 0.6684, 0.146], ["Cl", "2i", 0.2483, 0.2247, 0.6456]], "relaxed_in": "r²SCAN+U+rVV10 (U = 1.7 eV on Mn)", "starting_structure": "a calculated one from the Alexandria database"}, "ground_state": {"method": "r²SCAN+U+rVV10", "program": "dft", "energy_above_hull_meV_per_atom": 42}, "notes_on_the_results": {"notes": ["By their coarse meshes of k-points, the list's energies can be several meV off.", "The runs in the list of orders had another structure, spin state or filling of the orbitals than the ground state, so their energies don't measure the coupling of its spins.", "The magnetic order is undecided, since an order that lay near or below parallel spins in rougher runs has no final run on this structure. The values are for the lowest that has one.", "This is the lowest state found from 16 collinear starts. The list's distances and energies, per Mn, are from rougher runs with fewer k-points, on the structure to which parallel spins first relaxed. With the two compared states relaxed and with the full k-points, the best other state (spins opposed in all of the pairs at 5.77 Å and half at 7.52 Å) lies 6.1 meV per Mn higher. The list leaves out further states.", "Parallel spins end 60 meV per Mn lower from a later start than from their first one, which may come from another structure, other moments or another filling of the orbitals.", "Another order, which lay 8.3 meV per Mn below parallel spins in the rougher runs, has no final run on this state's structure. So their lead may be smaller.", "The electrons with a U may settle in several states, and this is the lowest that a search found in this cell.", "r²SCAN+U+rVV10 can leave a compound of trivalent Mn without a gap, and in another magnetic order, where the real one is an insulating antiferromagnet.", "The crystal comes out as a metal with its U, which suits insulators: a U favours moments, and an order of charges or orbitals that would open a gap can be missed.", "The search for its ground state included starts in which octahedra of Mn had been given a Jahn–Teller distortion, and the lowest state came from those. Other distortions weren't searched for, so the crystal may be unstable against one.", "Only some of the orders were run again on the ground state's own structure, so another may lie closer.", "Its competing phases had fewer starts in their searches, so one with Mn may have a lower state too, which would raise the energy above the hull."]}}